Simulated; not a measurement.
{"material": "amorphous Ge₁₃P₁₀S₄₀Te₃₇", "nominal_atomic_percent": {"Ge": 13.0, "P": 10.0, "S": 40.0, "Te": 37.0}, "how_its_cells_were_made": "A learned potential (a NEP) cooled 6 melts of about 100 atoms (starting temperature 1200 K) at 0.7 K/ps, under 0.3 GPa, and another, PET-MAD, annealed them. VASP, in r²SCAN+rVV10 without spin, then relaxed each glass's atoms and volume at 0 K. The melts were cooled under a load, which was chosen to bring six trial glasses near their measured densities. So fast a quench leaves more disorder than a real glass has, and the composition may really crystallise or unmix.", "caution": "Some of these results are doubtful; see the notes after them.", "cell": "Number 1 of 6. One cell's values scatter about the glass's.", "atoms_in_the_cell": {"Ge": 13, "P": 10, "S": 40, "Te": 37}, "structure": {"method": "A learned potential's quench, last relaxed in r²SCAN+rVV10 by our DFT code.", "cubic_cell_side_angstrom": 14.515, "positions_angstrom": {"Ge": [[2.05, 5.85, 0.58], [4.32, 12.79, 1.92], [1.12, 2.11, 12.53], [12.68, 12.83, 3.51], [3.62, 10.41, 4.27], [12.49, 10.37, 0.91], [9.3, 9.35, 1.72], [4.33, 3.66, 13.34], [11.22, 0.04, 9.24], [1.67, 13.29, 4.26], [13.96, 8.06, 14.37], [6.09, 8.55, 2.71], [4.03, 1.6, 10.67]], "P": [[13.59, 4.71, 13.53], [5.77, 13.82, 9.84], [7.92, 6.82, 10.98], [9.79, 2.76, 8.04], [4.96, 7.81, 5.81], [13.99, 0.13, 8.14], [7.38, 7.77, 14.24], [2.59, 13.04, 9.37], [9.63, 10.67, 4.72], [1.77, 12.16, 7.47]], "S": [[13.24, 0.22, 10.15], [13.75, 11.99, 1.73], [9.51, 5.53, 10.58], [2.73, 14.31, 2.6], [7.26, 10.26, 1.8], [12.07, 0.36, 7.18], [10.71, 13.61, 2.8], [4.83, 14.31, 11.72], [12.77, 8.31, 1.74], [5.13, 11.95, 3.87], [3.87, 8.75, 2.8], [3.05, 5.61, 2.57], [9.15, 10.06, 6.7], [13.43, 10.01, 13.42], [13.1, 6.65, 12.89], [7.19, 6.11, 12.92], [4.53, 12.19, 9.12], [10.35, 12.51, 9.35], [0.32, 4.17, 11.97], [3.36, 5.69, 13.33], [2.86, 2.11, 13.95], [14.16, 14.33, 4.27], [10.4, 11.09, 0.83], [9.74, 1.6, 9.85], [1.6, 8.04, 0.29], [2.56, 13.77, 6.26], [5.81, 14.06, 0.91], [11.96, 3.67, 13.76], [4.99, 3.52, 11.21], [4.97, 0.98, 8.74], [3.88, 9.61, 6.33], [14.25, 0.69, 13.37], [14.22, 12.52, 7.74], [1.51, 11.07, 3.93], [6.31, 6.79, 1.34], [9.44, 7.53, 0.46], [6.79, 8.4, 4.84], [10.11, 8.83, 3.75], [0.12, 4.68, 0.83], [1.82, 1.74, 10.43]], "Te": [[0.68, 5.93, 8.3], [2.11, 3.21, 5.76], [11.86, 4.16, 8.34], [7.06, 11.29, 7.04], [6.21, 7.54, 8.08], [11.75, 2.4, 2.02], [4.13, 7.36, 9.85], [8.18, 13.13, 12.78], [6.47, 0.49, 4.85], [10.51, 12.18, 11.75], [3.49, 11.21, 0.09], [3.09, 3.23, 3.2], [11.96, 7.82, 7.22], [13.07, 5.7, 4.5], [6.58, 4.49, 4.13], [6.84, 10.38, 10.7], [0.78, 8.35, 9.57], [9.27, 5.01, 4.68], [1.23, 11.71, 11.03], [8.0, 13.85, 6.82], [7.69, 0.33, 2.38], [12.86, 3.37, 5.88], [6.11, 3.21, 6.54], [9.49, 0.72, 14.06], [11.85, 11.51, 5.63], [1.52, 13.18, 13.33], [10.38, 1.13, 4.07], [10.34, 4.82, 2.17], [4.75, 9.28, 12.0], [3.88, 4.63, 7.43], [8.34, 3.07, 13.26], [6.24, 3.27, 0.53], [13.8, 9.22, 5.72], [9.1, 8.97, 11.52], [0.96, 6.74, 5.65], [8.08, 4.48, 8.65], [12.5, 8.8, 9.72]]}}, "density": {"method": "The volume that VASP's r²SCAN+rVV10 gave after the learned potential's quench.", "known_error": "It was about 4% under the measured density in 32 chalcogenide glasses and films.", "g_per_cm3": 3.94}, "thermal_conductivity": {"method": "Calculated by the harmonic theory of Allen and Feldman, in r²SCAN+rVV10 without spin, by our plane-wave PAW DFT code. That relaxed the cell's atoms again at its volume, to 0.003 eV/Å, and found its force constants by perturbation theory, at 300 eV and Γ. They were interpolated to 4×4×4 wavevectors, with the long-ranged forces of the Born charges. A mode's diffusivity sums its couplings to the others by the heat flux, and we gave that sum's delta function a Gaussian's standard deviation of 0.47 meV, which is four spacings of the lower half of the modes. The modes have Bose–Einstein statistics, and the structure is frozen at every temperature. Anharmonicity, the long free paths of sound waves, any electrons' heat and a film's interfaces are left out.", "known_error": "It usually reads low, and it failed its check on changes. For about 35 chalcogenide glasses and films at room temperature, it gave a median of about 0.75 of the measured value, and 0.6 to 1.15 for eight in ten. Most bulk selenides read about 0.7, as did Ge₂Sb₂Te₅, the best-measured film, while one laboratory's films and two Te-rich glasses mostly read high. It followed the changes among bulk Ge–Ga–Se glasses, but among like tellurides it did worse than assuming none. Other temperatures are unchecked, and many such glasses soften or crystallise below 600 K.", "at_300_k_w_per_m_k": 0.143, "along_x_y_and_z_at_300_k_w_per_m_k": [0.153, 0.151, 0.125], "by_temperature_w_per_m_k": {"100 K": 0.127, "150 K": 0.135, "200 K": 0.139, "250 K": 0.142, "300 K": 0.143, "400 K": 0.145, "500 K": 0.145, "600 K": 0.146}}, "dielectric_response": {"method": "Perturbation theory in r²SCAN+rVV10 by our DFT code, on one shifted k-point, with the ions' part from the harmonic modes at Γ. One soft mode can dominate that part in a cell.", "known_error": "These weren't checked against measurements, and defect levels in a quenched cell's gap can inflate them. In 99 chalcogenide cells the electronic constant was a median 6% above that of a method in VASP, and the static one 9%.", "electronic_dielectric_constant": 8.16, "static_dielectric_constant": 12.8, "mean_born_charges_e": {"Ge": 2.8, "P": 1.45, "S": -1.47, "Te": 0.21}}, "notes_on_the_results": {"caution": ["Some or all of this glass's cells have partly unmixed, into domains about as wide as a cell. So the values can depend on the cell's size, and needn't be a uniform glass's. "]}, "run_times": ["r²SCAN+rVV10 relaxation, perturbation theory with a field and Allen–Feldman sums in our DFT code (100 atoms): 916 s on 16 vCPUs (AMD EPYC)."]}